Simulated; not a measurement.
{"material": "amorphous Ge₁₈Sb₁₁Si₁₀Te₆₁", "family": "selector and phase-change alloys", "design": {"base": "Te", "second": "Ge", "second_percent": 18, "third": "Sb", "third_percent": 11, "fourth": "Si", "fourth_percent": 10}, "nominal_atomic_percent": {"Ge": 18.0, "Sb": 11.0, "Si": 10.0, "Te": 61.0}, "method": "One cell of this glass, which learned potentials quenched from the melt and DFT then relaxed. One cell's values scatter about the glass's. The melts were cooled under a load, which was chosen to bring six trial glasses near their measured densities. So fast a quench leaves more disorder than a real glass has, and the composition may really crystallise or unmix. VASP then calculated the cells in r²SCAN+rVV10 at one k-point, without spin. A cell counts as relaxed if no force is over 0.15 eV/Å. A learned potential proposes how the ions follow a strain or a field, and directions in which it slides are pinned. That can leave one cell's modulus a fifth too high. The moduli are Voigt's averages, an upper bound. Neighbours are counted within 0.4 Å of the sum of their covalent radii but not across four-membered rings, and their means are over the atoms. The mean bond length averages each kind of bond's median. The formation energy is from the elements' crystals and molecules, whose runs had their own cutoff and k-meshes, with no correction. The electrons' responses are plain r²SCAN's. The spectrum is of independent electrons on a finer mesh, with the empty bands raised by HSE06's shift. Tauc's line is fitted where α is 100,000 to 400,000 per cm. The index is at 1550 nm, from that spectrum alone. The index leaves out the defects' absorption, below the Tauc gap or under 0.25 eV in r²SCAN. A nearly gapless cell's index can be a fifth from the others'.", "check_against_measurements": {"summary": "Against measurements on chalcogenide films and glasses, this method's mean error, and its root-mean-square error in a change, were: density 3% low and 4% (32 cases, and 1 with no value); Young's modulus 14% low and 20% (32 cases); index 7% high and 11% (18 cases); dielectric constant κ 4% high and 24% (8 cases, and 2 with no value); Tauc gap 22% low and 29% (27 cases). Over amorphous materials of all sorts, they were 1% high and 2% for 50 bond lengths, and 1% high and 13% for 53 coordination numbers. Between like materials the Tauc gap did no better than predicting no change. There were too few cases to judge dielectric constant κ. No formation energy or thermal conductivity was compared.", "properties": {"density": {"bar": "met", "least_change_taken_as_resolved": "10%"}, "Young's modulus": {"bar": "missed, with an error in a change of 20%, against a bar of 13% and 44% for predicting no change", "least_change_taken_as_resolved": "22%"}, "refractive index": {"bar": "missed, with an error in a change of 11%, against a bar of 3.5% and 22% for predicting no change", "least_change_taken_as_resolved": "13%"}, "mean bond length": {"bar": "missed, with an error in a change of 2.7% among films, against a bar of 2% and 22% for predicting no change", "least_change_taken_as_resolved": "4%"}, "mean coordination number": {"bar": "missed, with an error in a change of 13% (15% among films), against a bar of 10% and 69% for predicting no change", "least_change_taken_as_resolved": "17%"}}, "failed": {"Tauc gap, between like materials": "an error in a change of 29%, against a bar of 9% and 24% for predicting no change"}}, "atoms_in_the_cell": {"Ge": 18, "Sb": 12, "Si": 10, "Te": 62}, "density_g_per_cm3": 5.25, "youngs_modulus_gpa": 17.863, "mean_coordination": 2.745, "mean_bond_length_angstrom": 2.727, "formation_energy_ev_per_atom": 0.014, "bulk_modulus_gpa": 16.612, "shear_modulus_gpa": 6.762, "failures": [], "structure_from_the_learned_potential": {"cubic_cell_side_angstrom": 15.006, "positions_angstrom": {"Ge": [[8.263, 9.96, 14.862], [12.478, 3.59, 10.03], [11.592, 13.429, 5.54], [5.317, 5.136, 9.161], [4.478, 11.227, 5.989], [6.908, 12.194, 8.34], [0.451, 12.036, 11.234], [9.552, 6.61, 8.663], [7.881, 5.061, 5.519], [1.956, 14.586, 6.328], [1.503, 7.629, 5.41], [10.773, 10.284, 6.934], [0.508, 1.772, 9.479], [3.164, 14.313, 9.67], [5.615, 2.575, 2.792], [6.278, 5.004, 12.663], [3.112, 9.864, 2.636], [11.407, 3.104, 1.565]], "Sb": [[4.041, 13.179, 13.241], [7.561, 12.157, 4.298], [6.654, 1.086, 14.083], [0.303, 7.202, 1.586], [6.974, 8.877, 10.56], [9.368, 6.108, 1.898], [11.703, 11.071, 13.656], [3.878, 2.755, 7.002], [12.307, 6.623, 14.11], [8.824, 1.371, 4.538], [0.968, 12.429, 5.058], [10.308, 14.62, 10.628]], "Si": [[13.779, 3.437, 1.661], [12.885, 14.945, 2.496], [7.628, 12.355, 11.945], [11.681, 11.788, 3.791], [1.415, 9.652, 13.973], [4.229, 2.05, 14.373], [6.319, 8.308, 3.128], [9.743, 2.934, 8.287], [9.029, 3.384, 10.488], [0.637, 5.574, 8.237]], "Te": [[8.878, 11.356, 10.032], [14.001, 9.227, 14.564], [0.97, 5.866, 10.689], [7.473, 2.999, 1.044], [13.051, 14.268, 11.342], [13.224, 6.089, 10.923], [3.817, 4.336, 13.483], [2.649, 7.774, 0.062], [5.317, 4.585, 4.488], [10.664, 4.14, 3.82], [10.418, 4.386, 14.521], [13.929, 4.632, 3.902], [9.422, 13.203, 13.458], [11.362, 1.051, 8.246], [10.949, 4.908, 7.284], [3.436, 12.48, 3.684], [9.521, 5.773, 11.153], [12.999, 0.51, 4.969], [14.293, 3.423, 7.841], [7.631, 2.487, 6.963], [14.785, 1.133, 1.344], [8.556, 7.803, 4.142], [4.404, 14.317, 7.257], [6.279, 10.413, 12.967], [10.175, 1.951, 12.194], [7.059, 6.708, 7.675], [6.173, 10.484, 1.903], [1.644, 5.458, 3.53], [5.75, 6.406, 1.581], [1.797, 1.956, 5.3], [12.763, 11.24, 11.044], [3.068, 2.131, 9.8], [11.169, 8.651, 8.903], [11.682, 7.678, 1.664], [10.199, 8.841, 12.848], [14.929, 12.997, 13.73], [12.194, 12.334, 7.793], [12.122, 9.556, 4.827], [13.41, 12.482, 2.103], [6.253, 0.341, 3.957], [14.156, 2.073, 11.683], [7.647, 7.328, 14.704], [2.941, 5.526, 7.19], [5.716, 13.772, 0.422], [3.332, 2.037, 1.744], [1.994, 11.801, 0.238], [2.043, 10.87, 7.138], [4.455, 8.525, 4.839], [5.081, 10.327, 9.086], [6.093, 14.177, 11.157], [8.083, 10.379, 6.519], [2.547, 0.563, 13.222], [6.544, 3.001, 10.655], [9.095, 14.004, 6.124], [14.277, 7.196, 6.921], [1.956, 9.855, 11.596], [10.629, 0.612, 1.509], [4.871, 6.885, 11.194], [0.454, 14.348, 8.511], [0.526, 9.432, 3.545], [9.62, 11.932, 2.403], [14.632, 4.762, 14.715]]}}, "structure_relaxed_by_dft": {"cubic_cell_side_angstrom": 15.135, "positions_angstrom": {"Ge": [[8.435, 9.894, 14.93], [12.522, 3.826, 10.133], [11.741, 13.587, 5.574], [5.116, 5.007, 9.343], [4.583, 11.301, 6.103], [7.027, 12.191, 8.393], [0.516, 12.282, 11.415], [9.47, 7.183, 8.816], [7.826, 4.983, 5.831], [1.854, 14.743, 6.383], [1.608, 7.435, 5.202], [11.137, 10.352, 7.16], [0.358, 1.879, 9.496], [3.046, 14.579, 9.744], [5.666, 2.46, 2.705], [6.322, 5.065, 12.844], [3.258, 9.937, 2.695], [11.474, 3.099, 1.5]], "Sb": [[4.22, 13.203, 13.353], [7.693, 12.189, 4.511], [6.803, 1.078, 14.053], [0.43, 7.21, 1.55], [7.019, 8.84, 10.643], [9.411, 6.109, 1.994], [11.798, 11.284, 13.753], [3.867, 2.766, 6.888], [12.336, 6.757, 14.255], [8.778, 1.374, 4.841], [1.007, 12.46, 5.135], [10.476, 14.853, 10.689]], "Si": [[13.849, 3.478, 1.57], [13.005, 15.081, 2.477], [7.777, 12.383, 12.026], [11.752, 11.937, 3.821], [1.376, 9.732, 14.118], [4.344, 1.98, 14.372], [6.425, 8.372, 3.29], [9.753, 3.103, 8.465], [9.102, 3.536, 10.702], [0.605, 5.611, 8.162]], "Te": [[9.007, 11.402, 10.082], [14.087, 9.351, 14.754], [0.926, 6.075, 10.599], [7.507, 3.0, 0.951], [13.168, 14.437, 11.506], [13.332, 6.315, 11.007], [3.859, 4.337, 13.713], [2.707, 7.84, 15.078], [5.316, 4.389, 4.46], [10.848, 4.181, 3.793], [10.469, 4.454, 14.643], [13.989, 4.763, 3.768], [9.541, 13.296, 13.576], [11.361, 1.178, 8.304], [10.742, 5.174, 7.435], [3.479, 12.53, 3.778], [9.566, 5.952, 11.287], [13.121, 0.548, 4.953], [14.25, 3.547, 7.863], [7.582, 2.398, 7.288], [14.92, 1.185, 1.378], [8.616, 7.674, 4.348], [4.312, 14.533, 7.3], [6.427, 10.427, 13.073], [10.37, 2.026, 12.325], [6.61, 6.505, 7.698], [6.293, 10.526, 2.014], [1.686, 5.275, 3.319], [5.765, 6.467, 1.737], [1.682, 1.991, 5.305], [12.916, 11.527, 11.152], [2.913, 2.279, 9.753], [11.889, 8.65, 8.929], [11.595, 7.856, 1.646], [10.302, 9.033, 12.911], [15.097, 13.127, 13.959], [12.485, 12.545, 7.802], [12.251, 9.716, 4.864], [13.506, 12.609, 2.122], [6.326, 0.288, 4.018], [14.26, 2.271, 11.735], [7.59, 7.279, 14.847], [2.978, 5.567, 7.249], [5.934, 13.851, 0.336], [3.467, 1.689, 1.603], [1.997, 11.865, 0.283], [2.13, 10.964, 7.227], [4.507, 8.618, 4.948], [5.164, 10.366, 9.175], [6.201, 14.212, 11.26], [8.375, 10.37, 6.667], [2.693, 0.47, 13.183], [6.649, 3.01, 10.932], [9.23, 14.091, 6.263], [14.501, 7.231, 6.731], [1.966, 10.066, 11.739], [10.756, 0.572, 1.506], [4.887, 6.937, 11.324], [0.371, 14.519, 8.624], [0.616, 9.426, 3.511], [9.626, 11.984, 2.503], [14.649, 4.816, 14.734]]}}, "run_times": ["melt and quench on a learned NEP in LAMMPS, and an anneal on PET-MAD-S 1.6, 6 runs (98 to 102 atoms): 966 to 1,153 s each on 4 vCPUs (AMD EPYC).", "r²SCAN+rVV10 relaxation in VASP, 6 runs (98 to 102 atoms): 380 to 1,911 s each on 16 vCPUs (AMD EPYC, Intel Xeon).", "r²SCAN response to a field in VASP, 3 runs (98 to 102 atoms): 2,349 to 3,300 s each on 16 vCPUs (AMD EPYC, Intel Xeon).", "r²SCAN+rVV10 force constants in VASP, 3 runs (98 to 102 atoms): 583 to 773 s each on 16 vCPUs (AMD EPYC).", "r²SCAN+rVV10 elastic constants in VASP, 6 runs (98 to 102 atoms): 1,069 to 1,705 s each on 16 vCPUs (AMD EPYC).", "HSE06 levels in VASP, 4 runs (98 to 102 atoms): 217 to 265 s each on 16 vCPUs (AMD EPYC, Intel Xeon).", "r²SCAN optical spectrum in VASP, 4 runs (98 to 102 atoms): 446 to 981 s each on 16 vCPUs (AMD EPYC, Intel Xeon).", "r²SCAN response to a field in VASP, with no result: 127 s on 16 vCPUs (AMD EPYC)."]}